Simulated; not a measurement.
{"subject": "Diffusion of one Na adatom on bare α-Al₂O₃(0001)", "series": ["Adatoms on bare α-Al₂O₃(0001), in which the adatom changes", "Na adatoms on bare faces of compounds and semiconductors, in which the substrate changes"], "substrate": "The cell has Al₅₆O₈₄ and one adatom, in 12.58 × 12.58 Å at 120°, and is 22.3 Å high. The slab was cut from the bulk crystal, with 4 Al–O₃–Al layers, of which the lowest is held. Its back is bare. Its lattice constants are r²SCAN+rVV10's. The clean slab was relaxed in each semilocal method, also from one random shake, which found nothing lower by over 0.02 eV.", "method": {"r²SCAN+rVV10": "Plane-wave PAW in the DFT code, with a cutoff of 570 eV (the middle of a smooth one), 2 × 2 k-points centred on Γ, Gaussian smearing of 0.01 eV extrapolated to zero, and a dipole correction. Spin is collinear, with a free moment. Each site and saddle is converged to 0.03 eV/Å on DFT's own forces, and each saddle's DFT curvature along its path is negative or nearly zero, unless a doubt says otherwise. Forces had an SCF tolerance of 1e-6 eV an atom, which is looser than the default. Each energy had the default, and the program's search for lower electronic states.", "rev-vdW-DF2": "Converged in the same way in the same cell, with a cutoff of 510 eV. Its points began at r²SCAN+rVV10's, and it had no search of its own for other sites or paths.", "PBEsol": "Converged in the same way in the same cell, with a cutoff of 510 eV. Its points began at r²SCAN+rVV10's, and it had no search of its own for other sites or paths.", "HSE06+D3(BJ)": "Single points on r²SCAN+rVV10's structures, at 510 eV, with the search for lower electronic states. D3 has its published weights, under which its coefficients can jump along a path, so the barriers are HSE06's without it. Only each route's highest saddle was repeated.", "search": "The learned potential PET-MAD-S v1.6.0 and then PET-OMat-S v1.0.0, corrected to this case's 222 r²SCAN+rVV10 points, proposed the structures. From 11 unlike places it found 5 sites and traced 15 paths between sites. Exchange with the surface's atoms isn't covered. Every energy here is DFT's, but which sites a saddle joins, and the stability of each point in other directions, rest on that corrected potential. Routes that stop at a minimum beneath the surface weren't sought.", "left_out": "The energies have no zero-point or thermal part, and no spin–orbit coupling. The cell is neutral, and the surface has no defects but those named."}, "known_errors": ["Against 87 measured barriers on flat faces, mostly of metals, r²SCAN+rVV10's median error is 26% (0.08 eV), more often too high than too low, which misses our mark of 20%. Between cases that share an adatom or a substrate and differ by over 0.1 eV, it has the right order in 169 of 186 pairs, with a mean error of 47% of the mean difference. The measurements have errors too, and those of different laboratories sometimes differ severalfold. Only 9 of them aren't on metals (Ge(001), Si(001), TiO2(110), graphene), and there the median error is 31% (0.09 eV), or 26% in PBEsol.", "Against 26 measured adsorption energies of metal atoms, nearly all on metals, r²SCAN+rVV10's median error is 26% (0.53 eV; always guessing the measured median gives 15%), and it binds too strongly in 21. That misses our mark of 10%.", "A harder search from other starts, begun on another potential, was made for 19 random cases of this sort (4 slower ones, on the less symmetric faces above all, had not ended, and may do worse). It changed 1 of 18 barriers by over 0.03 eV (+0.12 eV), and 3 more had a value in only one of the searches. Rearranged structures are only met by chance, and it met one over 0.1 eV below the usual search's lowest in 4 of those cases. In one its lowest site was 0.1 eV (3%) lower.", "Thicker or wider slabs of this sort weren't tried with an adatom."], "meanings": "An adsorption energy is from the clean slab and the free atom, and is negative where the atom binds. A barrier for hopping is the highest saddle on the lowest route that was found from the adatom's lowest site to a copy of it, less that site's energy. A structure counts as rearranged, and not as a site, if an atom of the slab has left its place, or if the adatom lies over 2 Å below where it would touch the slab from above (by covalent radii).", "doubts": ["Some of these results are doubtful; see the notes after them."], "energies_eV": {"adsorption energy": {"r²SCAN+rVV10": -1.698, "rev-vdW-DF2": -1.411, "PBEsol": -1.515, "HSE06+D3(BJ)": -1.787}}, "not_found": ["The barrier for hopping in the easiest direction isn't given in r²SCAN+rVV10, rev-vdW-DF2, PBEsol and HSE06, as r²SCAN+rVV10's lowest route runs below the site from which it starts, by 0.22 eV on the corrected potential (though DFT converged no well as deep), so the atom may be trapped on the way. That route's top lies 0.30, 0.27, 0.28 and 0.30 eV above the site."], "agreement_between_methods": ["The adsorption energy spans 0.376 eV among these 4 methods, or 23% of their mean size.", "They agree on the sign of each energy that more than one of them gives."], "sites_and_saddles_in_r²SCAN+rVV10": {"lowest site": {"nearest_neighbours_A": "1 O at 2.26, 1 O at 2.30, 1 O at 2.33, 1 Al at 2.90, 1 Al at 3.03", "height_over_the_clean_slab's_outermost_atom_A": 1.59, "most_displaced_atom_of_the_slab": "Al, by 0.57 Å", "adatom's_Bader_charge_e": 0.89, "adatom's_Hirshfeld_moment_muB": 0.15, "cell's_moment_muB": 1.0, "highest_filled_and_lowest_empty_level_at_the_sampled_k_points_from_the_vacuum_eV": {"r²SCAN+rVV10": [-3.47, -1.6], "HSE06+D3(BJ)": [-3.73, -1.43]}, "atoms_around_the_adatom_A": "Na 0.00 0.00 0.00; O -0.25 1.42 -1.74; O 1.40 -0.57 -1.73; O -1.15 -1.04 -1.75; Al -0.01 -0.10 -2.90; Al -0.92 -2.68 -1.08; Al -1.82 2.04 -2.14; Al 2.72 0.46 -2.16; O 2.43 2.10 -1.75; O -3.08 0.94 -1.76; Al 0.91 2.55 -2.54; O 0.61 -3.23 -1.76; Al -2.68 -0.61 -2.56; Al 1.75 -2.14 -2.55; O -1.57 0.46 -3.84; O 1.23 1.06 -3.85"}, "saddle of the hop, whose barrier isn't given": {"energy_over_the_lowest_site_eV": 0.302, "nearest_neighbours_A": "1 O at 2.32, 1 O at 2.35, 1 O at 2.60, 1 Al at 2.76, 1 Al at 3.04", "height_over_the_clean_slab's_outermost_atom_A": 1.69, "most_displaced_atom_of_the_slab": "Al, by 0.60 Å", "adatom's_Bader_charge_e": 0.88, "adatom's_Hirshfeld_moment_muB": 0.16, "cell's_moment_muB": 1.0, "highest_filled_and_lowest_empty_level_at_the_sampled_k_points_from_the_vacuum_eV": {"r²SCAN+rVV10": [-3.42, -1.58], "HSE06+D3(BJ)": [-3.68, -1.4]}, "adatom's_rough_share_of_the_motion_along_the_path": 0.49, "atoms_around_the_adatom_A": "Na 0.00 0.00 0.00; O 1.40 -0.12 -1.84; O -1.24 -0.76 -1.85; O -0.46 1.82 -1.80; Al -0.13 0.31 -2.73; Al -2.79 -0.20 -1.18; Al 1.74 -1.77 -2.28; O 0.43 -2.80 -1.86; Al 0.81 2.93 -2.07; O 2.38 2.33 -1.83; O -3.04 1.40 -1.86; Al -1.01 -2.27 -2.93; Al 2.62 0.85 -2.92; O 0.26 -1.15 -3.95"}, "other site 1": {"energy_over_the_lowest_site_eV": 0.093, "nearest_neighbours_A": "1 O at 2.23, 1 O at 2.29, 1 O at 2.63, 1 Al at 3.00, 1 Al at 3.14, 1 Al at 3.15, 1 Al at 3.16", "height_over_the_clean_slab's_outermost_atom_A": 1.61, "most_displaced_atom_of_the_slab": "Al, by 0.72 Å", "adatom's_Bader_charge_e": 0.89, "adatom's_Hirshfeld_moment_muB": 0.14, "cell's_moment_muB": 1.0, "highest_filled_and_lowest_empty_level_at_the_sampled_k_points_from_the_vacuum_eV": {"r²SCAN+rVV10": [-3.32, -1.56]}, "atoms_around_the_adatom_A": "Na 0.00 0.00 0.00; O -1.17 0.64 -1.79; O 0.54 -1.36 -1.76; O 1.50 1.27 -1.76; Al 1.85 -0.34 -2.33; Al -0.02 1.75 -2.60; Al -0.92 -0.85 -2.89; Al -2.70 1.23 -1.10; O -2.04 -1.79 -1.72; O -0.38 3.26 -1.73; O 0.36 0.24 -3.86; O 3.39 -0.93 -1.78; Al 0.91 -2.93 -2.56"}}, "clean_surface": {"band_edges_on_a_Γ_centred_3x3_mesh_from_the_vacuum_eV": {"r²SCAN+rVV10": [-6.64, -1.28], "HSE06+D3(BJ)": [-7.36, -1.19]}, "the_same_at_the_k_points_of_the_adatom's_runs,_which_can_miss_the_edges": {"r²SCAN+rVV10": [-6.65, -1.28], "HSE06+D3(BJ)": [-7.36, -1.19]}}, "free_atom": {"moment_muB": {"r²SCAN+rVV10": 1.0, "rev-vdW-DF2": 1.0, "PBEsol": 1.0, "HSE06+D3(BJ)": 1.0}}, "notes_on_the_results": {"doubts": ["The search in r²SCAN+rVV10 ended with a site or path that DFT hadn't converged and that might change a barrier."]}, "run_times": ["r²SCAN+rVV10 relaxation of a clean slab (140 atoms): 122 s on 16 vCPUs (AMD EPYC).", "search for sites and paths on the learned potential PET-MAD-S v1.6.0 (141 atoms): 410 s on 16 vCPUs (AMD EPYC).", "r²SCAN+rVV10 single points that steer the search in the DFT code, 34 runs (141 atoms): 11 to 28 s each on one H100.", "search for sites and paths on the learned potential PET-OMat-S v1.0.0, corrected to the DFT points so far, 12 runs (141 atoms): 1,314 to 10,345 s each on 16 vCPUs (AMD EPYC, Intel Xeon).", "r²SCAN+rVV10 points that settle a minimum, and its search for lower states, in the DFT code, 7 runs (141 atoms): 67 to 137 s each on one H100.", "r²SCAN+rVV10 points that settle a saddle, and its search for lower states, in the DFT code, 16 runs (141 atoms): 42 to 188 s each on one H100.", "r²SCAN+rVV10 single point of a clean slab, with the search for lower states, in the DFT code (140 atoms): 86 s on 16 vCPUs (AMD EPYC).", "r²SCAN+rVV10 states of a free atom in the DFT code (1 atoms): 80 s on 8 vCPUs (Intel Xeon).", "r²SCAN+rVV10 single point of a clean slab, for its band edges, in the DFT code (140 atoms): 7 s on one H200.", "rev-vdW-DF2 relaxation of a clean slab, 2 runs (140 atoms): 38 to 156 s each on 16 vCPUs (AMD EPYC).", "rev-vdW-DF2 single point of a clean slab, with the search for lower states, in the DFT code (140 atoms): 111 s on 16 vCPUs (AMD EPYC).", "rev-vdW-DF2 states of a free atom in the DFT code (1 atoms): 24 s on 8 vCPUs (AMD EPYC).", "rev-vdW-DF2 points that settle a minimum, and its search for lower states, in the DFT code, 2 runs (141 atoms): 33 to 39 s each on one H100.", "rev-vdW-DF2 points that settle a saddle, and its search for lower states, in the DFT code (141 atoms): 52 s on one H100.", "PBEsol relaxation of a clean slab, 2 runs (140 atoms): 20 to 128 s each on 16 vCPUs (AMD EPYC).", "PBEsol single point of a clean slab, with the search for lower states, in the DFT code (140 atoms): 84 s on 16 vCPUs (AMD EPYC).", "PBEsol states of a free atom in the DFT code (1 atoms): 26 s on 8 vCPUs (Intel Xeon).", "PBEsol points that settle a minimum, and its search for lower states, in the DFT code, 2 runs (141 atoms): 33 to 67 s each on one H100.", "PBEsol points that settle a saddle, and its search for lower states, in the DFT code (141 atoms): 46 s on one H100.", "HSE06+D3(BJ) single point of a clean slab, with the search for lower states, in the DFT code (140 atoms): 36 s on one H200.", "HSE06+D3(BJ) states of a free atom in the DFT code (1 atoms): 64 s on 8 vCPUs (Intel Xeon).", "HSE06+D3(BJ) single point of a clean slab, for its band edges, in the DFT code (140 atoms): 9 s on one H200.", "HSE06+D3(BJ) single points, with the search for lower states, in the DFT code (141 atoms): 65 s on one H100."]}